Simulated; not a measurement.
{"formula": "Y3RhSi2", "space_group": "Pnma", "property": "surface energy and work function", "of": {"face": "(1 0 1)", "termination": "Y, with Y at 0.41 Å and YSi2 at 1.39 Å beneath it as cut"}, "method": {"name": "r²SCAN on a slab", "program": "dft", "known_error": "In our r²SCAN tests on four faces of Fe and Ni, work functions were 0.25 to 1.0 eV too low, and Fe's mean surface energy matched measurement; other magnets' are untested."}, "notes": ["The slab was started in the crystal's magnetic order, and no other was tried at the face.", "The surface stress is rough: in our test on one face of a metal, it went from 0.8 to 1.9 N/m with the mesh and the thickness.", "The slab is bare and stoichiometric. A learned potential (PET-OMat) chose its cut and starting positions, from which r²SCAN relaxed it. A reconstruction may have been missed, and no other thickness was tried."], "caution": "The crystal's structure or ground state is in some doubt; see the notes after the results.", "structure": {"cell": {"a": 11.533, "b": 4.158, "c": 11.314}, "sites": [["Y", "4c", 0.0569, 0.25, 0.1261], ["Y", "4c", 0.2166, 0.25, 0.8016], ["Y", "4c", 0.3808, 0.25, 0.0567], ["Rh", "4c", 0.1298, 0.25, 0.3671], ["Si", "4c", 0.3062, 0.25, 0.496], ["Si", "4c", 0.4816, 0.25, 0.8122]], "relaxed_in": "r²SCAN", "starting_structure": "a calculated one from the Alexandria database", "slab": {"atoms": 48, "thickness_A": 16.2, "surface_cell": {"a": 4.16, "b": 16.16, "gamma": 90.0}}}, "values": {"surface_energy_J_per_m2": 1.06, "work_function_eV": 2.96, "tensile_surface_stress_averaged_over_directions_N_per_m": 0.0, "outer_atoms_move_out_from_slab_middle_A": {"Y": -0.16}}, "ground_state": {"method": "r²SCAN", "program": "dft", "energy_above_hull_meV_per_atom": 16, "magnetic_order": "ferromagnetic", "kind_of_order_is_decided_in_this_method": false}, "notes_on_the_results": {"notes": ["The cut breaks 14.9 Y–Y (3.64 to 3.82 Å) and 11.9 Y–Si (3.00 to 3.20 Å) bonds per nm², besides 3.0 Y–Si (3.61 Å) contacts, for the two new faces together.", "The remaining notes are on the crystal's structure and ground state.", "The magnetic order is undecided, since a rougher run with opposed spins, which are slight within the atomic spheres, ended near or below parallel spins and wasn't followed up. DFT often gives a metal weak moments that the real one lacks, so this one's may not be real."]}, "run_times": {"this_property": ["The learned potential PET-OMat, first guess at the structure, which DFT may not use (24 atoms): 7 s on 4 vCPUs (AMD EPYC).", "The learned potential PET-OMat, screening and relaxations of candidate slabs, 3 runs (at most 96 atoms): from 45 s (1 face) to 3.4 min (13 faces) on 16 vCPUs (Intel Xeon), summing to 5.4 min.", "r²SCAN relaxation in a fixed cell, 3 runs (spin-polarised, cell with vacuum): from 65 s (24 atoms, 36 k-points, 6 steps) to 3.8 min (48 atoms, 27 k-points, 5 steps) on 16 vCPUs, summing to 7.9 min.", "r²SCAN single point, 6 runs (spin-polarised): from 48 s (24 atoms, 390 k-points) to 5.7 min (48 atoms, 52 k-points, cell with vacuum) on 16 vCPUs, summing to 14 min.", "Together these used 7.4 vCPU-hours.", "These runs were for 3 cuts of its faces together."]}}